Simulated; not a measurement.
{"formula": "VWCo6", "space_group": "P-6m2", "property": "relaxed structure and formation energy", "method": {"name": "r²SCAN", "program": "dft", "known_error": "On magnetic metals in our tests, it missed measured formation enthalpies by 0.08 eV per atom and volumes by 2% on average. Its competing phases and elements may have used any of our builds. Put on one zero, their energies agreed within 0.13 meV per atom in nine of ten, but about one magnetic run in fifty ended in another state."}, "notes": ["A learned potential took the relaxation's first steps, and DFT finished it. No distortion of lower symmetry was looked for, except any that an order of spins or orbitals brings, so the crystal may be unstable against one.", "The values with spin–orbit coupling rest on a further run, with no atom moved and the spins started along c. All the others leave it out.", "The hull is built from a list of measured and predicted phases of these elements, in the same method. Most of those were relaxed by a learned potential and then loosely by DFT, which in a few left the potential's cell as it was.", "In our tests the cohesive energies of 22 transition metals missed by 0.4 eV per atom on average, and a compound carries its elements' errors in proportion.", "The states at the Fermi level are averaged over about 0.1 eV.", "A label such as Co1 counts that element's sites, in the structure's order.", "The formation energy is relative to bcc V, bcc W and ferromagnetic fcc Co (lower in r²SCAN than its usual form).", "Our list of phases has no other structure of this formula, so none was compared.", "r²SCAN puts the magnetic metals Cr, Fe and Co too low in energy beside many of their compounds, so one that has been made can seem unstable, most of all where that element is among its competing phases. In our tests, the formation energies of CoSb, Co₂P, Zr₂Co, HfCo₂, FeGe, FeSi and Cr₃Si lay about 0.1 to 0.2 eV per atom above measured ones, but those of Pt's alloys with Cr or Fe (CrPt₃, FePt, FePt₃ and Fe₃Pt) lay about as far below.", "r²SCAN can give a metal moments that are too large, or that the real one lacks, and can choose the wrong order."], "values": {"formation_energy_eV_per_atom": 0.033, "energy_above_hull_meV_per_atom": 74, "cohesive_energy_eV_per_atom": 5.09, "band_gap_eV": 0.0, "states_at_fermi_level_per_eV_per_atom": 0.28, "unenhanced_sommerfeld_coefficient_mJ_per_K2_per_mol_of_atoms": 0.65, "density_g_per_cm3": 11.05, "volume_Å3_per_atom": 11.06, "magnetic_order": "ferrimagnetic", "kind_of_order_is_decided_in_this_method": true, "net_moment_μB_per_formula_unit": 2.9, "formation_energy_with_spin_orbit_eV_per_atom": 0.035, "band_gap_with_spin_orbit_eV": 0.0, "states_at_fermi_level_with_spin_orbit_per_eV_per_atom": 0.28, "dimensions_of_bonding": 3, "is_polar": false, "nearest_neighbours_Å": {"Co–Co": 2.44, "V–Co": 2.5, "W–Co": 2.51}, "neighbours": {"V": "12 Co (6 at 2.50 and 6 at 2.51 Å) [anticuboctahedron]", "W": "12 Co at 2.51 Å [anticuboctahedron]", "Co1": "8 Co (2 at 2.44, 4 at 2.47 and 2 at 2.59 Å), 2 V at 2.51 Å and 2 W at 2.51 Å [anticuboctahedron]", "Co2": "8 Co (6 at 2.47 and 2 at 2.55 Å), 2 V at 2.50 Å and 2 W at 2.51 Å [anticuboctahedron]"}, "shortest_distances_of_other_pairs_Å": {"V–W": 3.54}, "lowest_mixture_of_other_formulas": [{"formula": "Co", "share_of_atoms": 0.661}, {"formula": "VCo", "space_group": "Pm-3m", "share_of_atoms": 0.179, "formation_energy_eV_per_atom": -0.155, "structure_is_from": "the Materials Project"}, {"formula": "V2W7", "space_group": "P-3m1", "share_of_atoms": 0.161, "formation_energy_eV_per_atom": -0.087, "structure_is_by_analogy": true}], "energy_above_that_mixture_meV_per_atom": 74}, "structure": {"cell": {"a": 5.027, "c": 4.042}, "sites": [["V", "1a", 0, 0, 0], ["W", "1d", "1/3", "2/3", 0.5], ["Co", "3j", 0.505, 0.495, 0], ["Co", "3k", 0.8308, 0.1692, 0.5]], "relaxed_in": "r²SCAN", "before_relaxation": {"source": "a calculated one, made by putting other elements into a structure from the Materials Project or the Crystallography Open Database and relaxing it with the learned potential PET-OMat", "space_group": "P-6m2", "cell": {"a": 5.069, "c": 4.042}, "sites": [["V", "1a", 0, 0, 0], ["W", "1d", "1/3", "2/3", 0.5], ["Co", "3j", 0.5056, 0.4944, 0], ["Co", "3k", 0.8311, 0.1689, 0.5]]}}, "notes_on_the_results": {"notes": ["Its electrons could fill whole bands, but these overlap the next by at least 1.22 eV."]}, "run_times": {"relaxation_and_ground_state": ["The learned potential PET-OMat, first guess at the structure, which DFT may not use (8 atoms): 8 s on 4 vCPUs (AMD EPYC).", "r²SCAN single point, 2 runs (8 atoms, spin-polarised): 34 s (150 k-points) and 52 s (640 k-points, light settings) on 4 vCPUs (AMD EPYC).", "r²SCAN relaxation, 2 runs (spin-polarised): 16 s (8 atoms, 576 k-points, 6 steps) and 30 s (16 atoms, 210 k-points, 5 steps) on 16 vCPUs (AMD EPYC).", "r²SCAN single point, 19 runs (8 atoms): from 10 s (640 k-points, light settings) to 99 s (640 k-points, spin-polarised, light settings) on 4 vCPUs (AMD EPYC), summing to 13 min.", "r²SCAN single point, 8 runs (spin-polarised): from 14 s to 1.9 min (both of those: 16 atoms, 320 k-points, light settings) on 16 vCPUs (AMD EPYC), summing to 5.1 min.", "r²SCAN single point with band energies (8 atoms, 1,200 k-points, bands at 209 k-points, spin-polarised): 21 s on 16 vCPUs (AMD EPYC).", "r²SCAN single point with density of states (8 atoms, 252 k-points, 2,016-point k-mesh for the density of states, spin-polarised): 29 s on 4 vCPUs (AMD EPYC).", "r²SCAN+SOC single point with density of states (8 atoms, 252 k-points, 2,016-point k-mesh for the density of states): 32 s on 16 vCPUs (AMD EPYC).", "Together these used 2.8 vCPU-hours."]}}